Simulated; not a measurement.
{"material": "W₅Si₃ on O-terminated diamond(110)", "family": "contacts to diamond", "design": {"semiconductor": "diamond", "face": "(110)", "contact": "W5Si3", "termination": "O"}, "name": "W₅Si₃ on O-terminated diamond(110)", "semiconductor": "diamond", "semiconductor_face": "(110)", "contact": "W5Si3", "contact_structure": "W₅Si₃ type", "contact_space_group": "I4/mcm", "spin": "none, so any magnetic order is left out", "terminating_element": "O", "segregated_element": null, "method": "Periodic cells of alternating semiconductor and contact, each with two interfaces and its own orientation of the contact, which takes the strain. The learned potential PET-MAD chose each cell's endings and arrangement. Our DFT code then relaxed all but the semiconductor's middle in r²SCAN (PAW, 480 eV). A barrier joins r²SCAN's Fermi level to the bulk's HSE06 band edges through the electrostatic potential in that middle, with spin–orbit coupling in the valence edge. It and the interface energy are means of the cell's two interfaces. The interface energy is against the bulk semiconductor and the strained contact, whose strain energy is the learned potential's, at the chemical potentials given, which are in the middle of any range that is left free, and against the pure element for any added atoms. That with no reservoir has each cell at the potentials that favour it least, of those that the two crystals allow. A relaxation has settled once its forces are under 0.12 eV/Å and the next step promises under 0.03 eV, or once they are under 0.35 eV/Å and two steps have gained under 0.03 eV.", "check_against_measurements": {"summary": "This method failed its comparison with measurements on such contacts. Against published hole barriers of 38 contacts on bare or terminated diamond, it was 0.62 eV off (root mean square), and 0.31 eV too high on average. The difference between two contacts or terminations was 0.66 eV off, which ties with the 0.67 eV of predicting none. Compounds and interface energies are unchecked. That comparison came before terminated faces were made to keep their order, and a rerun of most of those cases was no better. The calculated gap is 5.30 eV, against a measured 5.47 (as quoted by Baumann and Nemanich, Journal of Applied Physics 83, 2072, 1998). So these values are this method's, and aren't known to be a real contact's.", "properties": {}}, "notes": ["with one cell, the barrier is that of the arrangement found, and another search could give a different one", "the interface energy includes the added atoms' binding, against their own gas or crystal, so it can be negative", "every interface is clean and at 0 K; the search lets the outer 3 to 4 Å of each crystal mix, which for a reactive metal can take up most or all of the contact, as that may be only 11 Å thick", "the search is short and can miss the lowest arrangement, and the barriers have no image lowering or band bending", "the k-mesh is shifted to leave out the zone's centre, so states at a band's very edge aren't sampled; a negative barrier means that the Fermi level lies in the band, and its size is rough", "VASP supplied the band edges' small steps from the k-mesh to the true extrema, and the spin–orbit shift", "each face has one terminating atom for each of its outer atoms, and the search favoured arrangements that keep that layer on it under the contact"], "caution": "Some of these results are doubtful; see the notes after them.", "electron_barrier_eV": 3.12, "hole_barrier_eV": 2.18, "hse06_band_gap_eV": 5.3, "interface_energy_J_per_m2": -2.55, "interface_energy_with_no_reservoir_J_per_m2": -2.44, "values_are": "means over the cells", "cells_without_a_result": 0, "barrier_standard_error_eV": 0.52, "barrier_standard_error_is": "from the 0.52 eV by which such a contact's cells usually scatter", "chemical_potentials_against_the_elements_eV": {"C": 0.0, "W": -0.13, "Si": -0.21}, "cells": [{"contact_face": "(110)", "contact_strains_percent": [4.7, 1.9], "area_angstrom2": 35.9, "formula": "C120O16Si15W21", "electron_barrier_eV": 3.12, "hole_barrier_eV": 2.18, "interface_energy_J_per_m2": -2.55, "rough_electron_barriers_at_the_semiconductors_upper_and_lower_faces_from_the_field_in_its_middle_eV": [3.07, 3.17], "k_mesh": [6, 4, 1], "largest_force_eV_per_angstrom": 0.341, "relaxation_settled": false, "thickest_mixed_layer_angstrom": 0.0, "contact_atoms": 36, "contact_atoms_over_3.6_angstrom_from_the_semiconductors": 30, "structure_from_the_learned_potential": {"lattice_angstrom": [[-5.035, 0.0, 0.0], [-2.518, -7.121, 0.0], [-2.607, -0.665, 37.555]], "species": ["W", "W", "W", "Si", "W", "Si", "Si", "O", "O", "O", "O", "O", "O", "O", "O", "C", "C", "C", "C", "C", "C", "C", "C", "C", "C", "C", "C", "C", "C", "C", "C", "C", "C", "C", "C", "C", "C", "C", "C", "C", "C", "C", "C", "C", "C", "C", "C", "C", "C", "C", "C", "C", "C", "C", "C", "C", "C", "C", "C", "C", "C", "C", "C", "C", "C", "C", "C", "C", "C", "C", "C", "C", "C", "C", "C", "C", "C", "C", "C", "C", "C", "C", "C", "C", "C", "C", "C", "C", "C", "C", "C", "C", "C", "C", "C", "C", "C", "C", "C", "C", "C", "C", "C", "C", "C", "C", "C", "C", "C", "C", "C", "C", "C", "C", "C", "C", "C", "C", "C", "C", "C", "C", "C", "C", "C", "C", "C", "C", "C", "C", "C", "C", "C", "C", "C", "O", "O", "O", "O", "O", "O", "Si", "O", "W", "O", "Si", "Si", "Si", "W", "W", "W", "W", "W", "Si", "Si", "W", "W", "W", "Si", "W", "W", "Si", "Si", "W", "W", "Si", "W", "W", "W", "Si", "Si", "W"], "cartesian_positions_angstrom": [[-6.288, -3.392, -14.164], [-3.767, -6.266, -14.227], [-3.771, -2.458, -13.193], [-1.256, -1.371, -12.509], [-3.78, -0.281, -12.035], [-5.01, -4.336, -12.138], [-2.535, -4.336, -12.134], [-6.291, -5.442, -12.15], [-3.777, -1.954, -10.986], [-1.259, -1.992, -10.922], [-3.772, -5.462, -12.298], [-5.004, 0.124, -10.515], [-2.547, 0.121, -10.518], [-5.021, -3.936, -10.587], [-2.529, -3.931, -10.588], [-1.258, -1.609, -9.585], [-3.776, -1.644, -9.545], [-5.028, -0.765, -9.438], [-2.523, -0.766, -9.439], [-3.776, -5.326, -9.198], [-6.295, -5.339, -9.207], [-5.033, -4.615, -9.426], [-2.522, -4.612, -9.426], [-1.261, -2.664, -8.302], [-3.778, -2.673, -8.304], [-3.776, -6.255, -8.123], [-6.296, -6.253, -8.113], [-5.038, -7.118, -8.129], [-5.034, -0.003, -8.123], [-5.04, -3.548, -8.226], [-2.517, -3.548, -8.226], [-1.262, -1.784, -6.964], [-3.775, -1.787, -6.959], [-2.52, -0.9, -6.925], [-3.772, -5.324, -6.878], [-5.035, -0.907, -6.919], [-6.295, -5.33, -6.873], [-5.038, -4.437, -6.922], [-2.513, -4.431, -6.917], [-1.257, -2.672, -5.688], [-3.777, -2.676, -5.687], [-3.776, -6.23, -5.644], [-5.035, -7.125, -5.654], [-2.516, -3.554, -5.665], [-6.296, -6.232, -5.635], [-5.036, -3.556, -5.671], [-0.002, -0.008, -5.651], [-3.775, -1.783, -4.417], [-1.261, -1.783, -4.417], [-2.518, -0.894, -4.405], [-2.52, -4.452, -4.403], [-3.78, -5.342, -4.395], [-5.036, -4.448, -4.405], [-6.294, -5.338, -4.39], [-5.036, -0.899, -4.402], [-5.036, -3.561, -3.147], [-6.294, -6.231, -3.147], [-2.518, -3.561, -3.147], [-3.777, -6.231, -3.147], [-2.518, 0.0, -3.147], [-3.777, -2.67, -3.147], [0.0, 0.0, -3.147], [-1.259, -2.67, -3.147], [-3.777, -1.78, -1.888], [-5.036, -4.451, -1.888], [-1.259, -1.78, -1.888], [-2.518, -4.451, -1.888], [-3.777, -5.341, -1.888], [-2.518, -0.89, -1.888], [-6.294, -5.341, -1.888], [-5.036, -0.89, -1.888], [-2.518, 0.0, -0.629], [-3.777, -2.67, -0.629], [0.0, 0.0, -0.629], [-1.259, -2.67, -0.629], [-2.518, -3.561, -0.629], [-3.777, -6.231, -0.629], [-5.036, -3.561, -0.629], [-6.294, -6.231, -0.629], [-3.777, -5.341, 0.629], [-2.518, -0.89, 0.629], [-6.294, -5.341, 0.629], [-5.036, -0.89, 0.629], [-1.259, -1.78, 0.629], [-2.518, -4.451, 0.629], [-3.777, -1.78, 0.629], [-5.036, -4.451, 0.629], [-2.518, -3.561, 1.888], [-3.777, -6.231, 1.888], [-5.036, -3.561, 1.888], [-6.294, -6.231, 1.888], [0.0, 0.0, 1.888], [-1.259, -2.67, 1.888], [-2.518, 0.0, 1.888], [-3.777, -2.67, 1.888], [-1.259, -1.78, 3.147], [-2.518, -4.451, 3.147], [-3.777, -1.78, 3.147], [-5.036, -4.451, 3.147], [-6.294, -5.341, 3.147], [-5.036, -0.89, 3.147], [-3.777, -5.341, 3.147], [-2.518, -0.89, 3.147], [-3.774, -6.229, 4.398], [-6.294, -6.233, 4.399], [-5.037, -0.001, 4.401], [-3.78, -2.663, 4.41], [-1.261, -2.673, 4.41], [-2.524, -3.552, 4.394], [-2.513, -0.001, 4.402], [-5.034, -3.554, 4.423], [-6.301, -5.341, 5.65], [-3.784, -5.33, 5.643], [-1.26, -1.78, 5.665], [-5.044, -0.898, 5.665], [-3.784, -1.776, 5.669], [-2.522, -0.886, 5.666], [-2.519, -4.448, 5.669], [-5.046, -4.456, 5.693], [-2.523, -7.119, 6.904], [-3.763, -6.23, 6.897], [-5.041, -7.096, 6.902], [-6.321, -6.228, 6.913], [-2.524, -3.495, 6.811], [-5.039, -3.584, 6.993], [-1.268, -2.721, 6.978], [-3.777, -2.714, 6.977], [-3.765, -5.362, 8.063], [-6.341, -5.352, 8.081], [-2.521, -0.862, 8.121], [-5.028, -0.892, 8.146], [-1.269, -1.741, 8.142], [-5.052, -4.677, 8.354], [-3.76, -1.757, 8.18], [-2.534, -5.03, 8.692], [-5.039, -7.272, 9.338], [-2.516, -7.361, 9.411], [-2.512, -4.406, 9.844], [-5.088, -4.287, 9.68], [-1.296, -2.257, 9.449], [-3.723, -2.266, 9.453], [-3.842, -3.526, 10.443], [-3.85, -6.059, 11.194], [-1.296, -0.842, 10.668], [-6.362, -6.162, 11.505], [-5.066, -5.383, 12.287], [-2.627, -5.379, 12.288], [-1.342, -1.884, 13.015], [-3.856, -0.537, 13.199], [-3.869, -3.236, 13.01], [-3.853, -6.554, 14.198], [-6.378, -4.225, 14.214], [-2.599, -1.851, 15.46], [-6.368, -6.571, 15.484], [-3.861, -4.216, 15.446], [-5.111, -1.842, 15.466], [-6.37, -4.327, 16.84], [-3.858, -6.484, 16.836], [-1.344, -1.839, 17.721], [-3.858, -3.296, 17.825], [-3.858, -0.413, 17.824], [-5.115, -5.412, 18.806], [-2.6, -5.414, 18.805], [-1.341, -3.285, 19.777], [-1.344, -0.404, 19.81], [-3.858, -1.868, 19.899], [-3.857, -4.357, 20.781], [-6.372, -6.494, 20.78], [-5.121, -1.823, 22.168], [-3.861, -6.571, 22.29], [-6.378, -4.297, 22.115], [-2.595, -1.824, 22.169]]}, "structure_relaxed_in_r2scan": {"lattice_angstrom": [[-5.035, 0.0, 0.0], [-2.518, -7.121, 0.0], [-2.413, -0.761, 37.637]], "species": ["W", "W", "W", "Si", "W", "Si", "Si", "O", "O", "O", "O", "O", "O", "O", "O", "C", "C", "C", "C", "C", "C", "C", "C", "C", "C", "C", "C", "C", "C", "C", "C", "C", "C", "C", "C", "C", "C", "C", "C", "C", "C", "C", "C", "C", "C", "C", "C", "C", "C", "C", "C", "C", "C", "C", "C", "C", "C", "C", "C", "C", "C", "C", "C", "C", "C", "C", "C", "C", "C", "C", "C", "C", "C", "C", "C", "C", "C", "C", "C", "C", "C", "C", "C", "C", "C", "C", "C", "C", "C", "C", "C", "C", "C", "C", "C", "C", "C", "C", "C", "C", "C", "C", "C", "C", "C", "C", "C", "C", "C", "C", "C", "C", "C", "C", "C", "C", "C", "C", "C", "C", "C", "C", "C", "C", "C", "C", "C", "C", "C", "C", "C", "C", "C", "C", "C", "O", "O", "O", "O", "O", "O", "Si", "O", "W", "O", "Si", "Si", "Si", "W", "W", "W", "W", "W", "Si", "Si", "W", "W", "W", "Si", "W", "W", "Si", "Si", "W", "W", "Si", "W", "W", "W", "Si", "Si", "W"], "cartesian_positions_angstrom": [[-6.337, -3.55, -14.265], [-3.867, -6.212, -14.318], [-3.816, -2.511, -13.273], [-1.271, -1.434, -12.536], [-3.745, -0.342, -12.042], [-5.028, -4.396, -12.186], [-2.593, -4.41, -12.189], [-6.327, -5.487, -12.164], [-3.764, -1.948, -10.931], [-1.256, -1.999, -10.925], [-3.814, -5.561, -12.296], [-4.983, 0.123, -10.5], [-2.555, 0.124, -10.489], [-5.031, -3.953, -10.631], [-2.538, -3.951, -10.637], [-1.256, -1.62, -9.602], [-3.775, -1.641, -9.539], [-5.029, -0.759, -9.436], [-2.518, -0.76, -9.429], [-3.778, -5.339, -9.239], [-6.298, -5.357, -9.255], [-5.038, -4.625, -9.464], [-2.522, -4.622, -9.469], [-1.258, -2.673, -8.316], [-3.778, -2.678, -8.312], [-3.777, -6.237, -8.11], [-6.296, -6.236, -8.108], [-5.037, -7.107, -8.128], [-5.034, 0.013, -8.13], [-5.038, -3.564, -8.243], [-2.516, -3.562, -8.243], [-1.261, -1.79, -6.967], [-3.777, -1.79, -6.963], [-2.519, -0.898, -6.926], [-3.775, -5.323, -6.883], [-5.037, -0.901, -6.928], [-6.294, -5.324, -6.884], [-5.035, -4.433, -6.929], [-2.516, -4.43, -6.928], [-1.258, -2.67, -5.685], [-3.778, -2.672, -5.685], [-3.777, -6.226, -5.644], [-5.035, -7.124, -5.654], [-2.517, -3.551, -5.672], [-6.295, -6.227, -5.645], [-5.036, -3.554, -5.673], [-0.001, -0.004, -5.657], [-3.776, -1.781, -4.413], [-1.258, -1.779, -4.412], [-2.518, -0.892, -4.406], [-2.518, -4.447, -4.407], [-3.778, -5.337, -4.396], [-5.038, -4.448, -4.406], [-6.296, -5.339, -4.395], [-5.034, -0.892, -4.407], [-5.036, -3.561, -3.147], [-6.294, -6.231, -3.147], [-2.518, -3.561, -3.147], [-3.777, -6.231, -3.147], [-2.518, 0.0, -3.147], [-3.777, -2.67, -3.147], [0.0, 0.0, -3.147], [-1.259, -2.67, -3.147], [-3.777, -1.78, -1.888], [-5.036, -4.451, -1.888], [-1.259, -1.78, -1.888], [-2.518, -4.451, -1.888], [-3.777, -5.341, -1.888], [-2.518, -0.89, -1.888], [-6.294, -5.341, -1.888], [-5.036, -0.89, -1.888], [-2.518, 0.0, -0.629], [-3.777, -2.67, -0.629], [0.0, 0.0, -0.629], [-1.259, -2.67, -0.629], [-2.518, -3.561, -0.629], [-3.777, -6.231, -0.629], [-5.036, -3.561, -0.629], [-6.294, -6.231, -0.629], [-3.777, -5.341, 0.629], [-2.518, -0.89, 0.629], [-6.294, -5.341, 0.629], [-5.036, -0.89, 0.629], [-1.259, -1.78, 0.629], [-2.518, -4.451, 0.629], [-3.777, -1.78, 0.629], [-5.036, -4.451, 0.629], [-2.518, -3.561, 1.888], [-3.777, -6.231, 1.888], [-5.036, -3.561, 1.888], [-6.294, -6.231, 1.888], [0.0, 0.0, 1.888], [-1.259, -2.67, 1.888], [-2.518, 0.0, 1.888], [-3.777, -2.67, 1.888], [-1.259, -1.78, 3.147], [-2.518, -4.451, 3.147], [-3.777, -1.78, 3.147], [-5.036, -4.451, 3.147], [-6.294, -5.341, 3.147], [-5.036, -0.89, 3.147], [-3.777, -5.341, 3.147], [-2.518, -0.89, 3.147], [-3.777, -6.228, 4.404], [-6.294, -6.229, 4.409], [-5.038, 0.001, 4.408], [-3.778, -2.669, 4.412], [-1.263, -2.674, 4.408], [-2.521, -3.56, 4.4], [-2.515, 0.002, 4.405], [-5.037, -3.558, 4.402], [-6.294, -5.34, 5.658], [-3.776, -5.34, 5.663], [-1.261, -1.778, 5.66], [-5.036, -0.89, 5.676], [-3.78, -1.771, 5.661], [-2.522, -0.888, 5.675], [-2.516, -4.452, 5.677], [-5.037, -4.453, 5.678], [-2.517, -7.112, 6.931], [-3.779, -6.23, 6.931], [-5.044, -7.11, 6.932], [-6.298, -6.22, 6.928], [-2.519, -3.52, 6.856], [-5.032, -3.519, 6.858], [-1.262, -2.728, 6.966], [-3.772, -2.712, 6.959], [-3.78, -5.382, 8.144], [-6.3, -5.354, 8.136], [-2.522, -0.894, 8.173], [-5.033, -0.896, 8.174], [-1.26, -1.772, 8.155], [-5.043, -4.972, 8.694], [-3.778, -1.788, 8.179], [-2.53, -4.995, 8.71], [-5.032, -7.372, 9.402], [-2.533, -7.374, 9.403], [-2.494, -4.451, 9.901], [-5.064, -4.439, 9.895], [-1.262, -2.338, 9.437], [-3.778, -2.412, 9.39], [-3.778, -3.555, 10.528], [-3.758, -6.191, 11.218], [-1.267, -0.987, 10.742], [-6.283, -6.318, 11.544], [-4.988, -5.553, 12.332], [-2.538, -5.55, 12.346], [-1.239, -2.034, 13.037], [-3.758, -0.718, 13.254], [-3.772, -3.374, 13.041], [-3.778, -6.74, 14.227], [-6.261, -4.342, 14.196], [-2.489, -1.982, 15.461], [-6.265, -6.672, 15.512], [-3.775, -4.357, 15.472], [-5.009, -1.954, 15.475], [-6.27, -4.453, 16.846], [-3.778, -6.619, 16.872], [-1.243, -1.986, 17.743], [-3.765, -3.436, 17.846], [-3.736, -0.578, 17.809], [-5.013, -5.537, 18.825], [-2.499, -5.552, 18.813], [-1.259, -3.402, 19.83], [-1.225, -0.523, 19.85], [-3.78, -1.984, 19.925], [-3.73, -4.45, 20.774], [-6.288, -6.648, 20.798], [-5.011, -2.011, 22.212], [-3.741, -6.758, 22.353], [-6.241, -4.456, 22.141], [-2.496, -1.998, 22.186]]}}], "notes_on_the_results": {"notes": ["in cell 1 some or most of the terminating atoms have left the carbon, so the face is no longer as it's named", "the relaxation of cell 1 stopped before it had settled, so those values aren't a fully relaxed interface's", "the search could add or remove atoms at the chemical potentials given, as if from a reservoir, and the interface energy includes what that gained; had the two crystals been their only source, with pure elements left over, the same cells would give −2.44 J/m², or less if those elements reacted in turn"]}, "run_times": ["structure search with the learned potential PET-MAD (172 atoms): 1,535 s on 16 vCPUs (AMD EPYC).", "r²SCAN relaxation in our DFT code (172 atoms): 467 s on 16 vCPUs (AMD EPYC).", "r²SCAN single point in our DFT code (172 atoms): 453 s on 16 vCPUs (AMD EPYC)."]}